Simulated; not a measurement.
{"formula": "Sr7Bi3O2", "space_group": "I4/mmm", "property": "surface energy and work function", "of": {"face": "(1 0 3)", "terminations": ["Bi, with Sr at 0.45 Å beneath it as cut", "Sr, with SrO at 0.54 Å beneath it as cut"]}, "method": {"name": "r²SCAN+rVV10 on a slab", "program": "dft", "known_error": "In our r²SCAN tests, work functions were 0.2 eV too low on average and up to 0.7 (37 faces of 16 crystals), and five elements' mean surface energies within 21% of measurement; compounds' are untested."}, "notes": ["The surface stress is rough: in our test on one face of a metal, it went from 0.8 to 1.9 N/m with the mesh and the thickness.", "The cut breaks 15.0 Sr–Bi (3.47 to 3.65 Å) and 5.0 Sr–O (2.52 to 3.09 Å) bonds per nm², for the two new faces together.", "The slab's two sides differ, so its energy and stress are their means, and any pair of numbers is in the order of the terminations.", "The slab is bare and stoichiometric. A learned potential (PET-OMat) chose its cut and starting positions, from which r²SCAN+rVV10 relaxed it, with its middle held. A reconstruction may have been missed, and no other thickness was tried.", "The values leave out spin–orbit coupling."], "values": {"mean_surface_energy_J_per_m2": 0.62, "work_function_eV": [2.6, 2.46], "mean_tensile_surface_stress_averaged_over_directions_N_per_m": 0.6, "outer_atoms_move_out_from_slab_middle_A": [{"Bi": -0.28}, {"Sr": -0.34}]}, "structure": {"cell": {"a": 5.038, "c": 28.02}, "sites": [["Sr", "2a", 0, 0, 0], ["Sr", "4e", 0, 0, 0.2003], ["Sr", "8g", 0, 0.5, 0.0941], ["Bi", "2b", 0, 0, 0.5], ["Bi", "4e", 0, 0, 0.3207], ["O", "4e", 0, 0, 0.09]], "relaxed_in": "r²SCAN+rVV10", "starting_structure": "a calculated one from the Alexandria database", "slab": {"atoms": 36, "thickness_A": 13.3, "surface_cell": {"a": 5.04, "b": 16.12, "gamma": 99.0}}}, "ground_state": {"method": "r²SCAN+rVV10", "program": "dft", "energy_above_hull_meV_per_atom": 54, "magnetic_order": "none"}, "notes_on_the_results": {"notes": ["Another cut of this face gives 0.59 J/m²."]}, "run_times": {"this_property": ["The learned potential PET-OMat, first guess at the structure, which DFT may not use (12 atoms): 15 s on 4 vCPUs (AMD EPYC).", "The learned potential PET-OMat, screening and relaxations of candidate slabs, 4 runs: from 79 s (at most 112 atoms, 1 face) to 5.5 min (at most 112 atoms, 12 faces) on 16 vCPUs, summing to 10 min.", "r²SCAN+rVV10 relaxation in a fixed cell (12 atoms, 64 k-points, cell with vacuum, 5 steps): 45 s on 4 vCPUs (Intel Xeon 6975P-C).", "r²SCAN+rVV10 relaxation in a fixed cell, 4 runs (cell with vacuum): from 2.8 min (36 atoms, 24 k-points, 6 steps) to 13 min (72 atoms, 12 k-points, 7 steps) on 16 vCPUs (AMD EPYC), summing to 25 min.", "r²SCAN+rVV10 single point, 2 runs (12 atoms): 28 s (121 k-points, cell with vacuum) and 64 s (605 k-points) on 4 vCPUs (Intel Xeon 6975P-C).", "r²SCAN+rVV10 single point, 7 runs: from 40 s (12 atoms, 616 k-points) to 11 min (72 atoms, 24 k-points, cell with vacuum) on 16 vCPUs (AMD EPYC), summing to 21 min.", "r²SCAN+rVV10 single point (24 atoms, 308 k-points): 4 s on one H100 GPU.", "Together these used 15 vCPU-hours and 4 s of an H100.", "These runs were for 5 cuts of its faces together."]}}